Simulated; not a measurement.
{"formula": "YCuZn6", "space_group": "R-3m", "property": "Bader charges", "method": {"name": "r²SCAN, with Bader's analysis of the density", "program": "our DFT code", "known_error": "In our tests on over 100 crystals, our DFT code's and VASP's mean charges of an element differed by 0.01 e in the median, and by about 0.3 e at most, in perchlorates, where our DFT code's match a calculation with all the electrons."}, "notes": ["Sites are numbered by element in the order of the structure's list, and are given only where an element's atoms differ by 0.05 e or more.", "A Bader charge is not an oxidation state: in a salt it's usually smaller, and in an alloy it also counts how the atoms share the space.", "Our own script averages the atoms' charges, and gives any maximum of the density on a bond between two like atoms of a non-metal or metalloid to those atoms.", "Electrons between the atoms, as in an electride, count as an atom's unless the density has a maximum there."], "structure": {"cell": {"a": 4.192, "c": 25.229}, "sites": [["Y", "3a", 0, 0, 0], ["Cu", "3b", 0, 0, 0.5], ["Zn", "6c", 0, 0, 0.1338], ["Zn", "6c", 0, 0, 0.2444], ["Zn", "6c", 0, 0, 0.4029]], "relaxed_in": "r²SCAN", "starting_structure": "a calculated one from the Alexandria database"}, "values": {"mean_charges_e": {"Y": 1.64, "Cu": -0.28, "Zn": -0.23}, "charges_of_unlike_sites_e": {"Zn1": 0.06, "Zn2": -0.21, "Zn3": -0.53}, "mean_basin_volumes_Å3": {"Y": 16.7, "Cu": 13.6, "Zn": 16.3}}, "ground_state": {"method": "r²SCAN", "program": "our DFT code", "energy_above_hull_meV_per_atom": 115, "magnetic_order": "none"}, "run_times": {"this_property": ["Our DFT code, r²SCAN single point with Bader charges (8 atoms, 722 k-points): 18 s on 4 vCPUs (AMD EPYC)."]}}